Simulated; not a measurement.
{"reaction": "Rh(EtCp)(C2H4)2 + NH3 → Rh(NH2)(C2H4)2 + EtCpH", "what": "Exchange of EtCp in (ethylcyclopentadienyl)bis(ethylene)rhodium with NH3, in the gas", "ligands": {"EtCp": "ethylcyclopentadienyl", "C2H4": "ethylene", "NH2": "amido"}, "about": "Each species is calculated as one uncharged molecule in vacuum, in its lowest form found, whatever its form in a real solid, liquid or vapour. Molecules are chosen to fill series, and some have never been made.", "series": ["Exchange of X in Rh(C2H4)2X with NH3, in the gas"], "method": {"program": "The DFT code, in Gaussian basis sets, with all electrons and scalar relativity (X2C).", "structures": "Shapes, conformers and spins were searched with the learned potential OrbMol-v2. The lowest few of each spin were then relaxed in PBE0-D3(BJ), which also gave the harmonic vibrations. That used x2c-TZVPPall on C and H, and the energies' basis on other atoms.", "energies": "Single points on those structures, each with a search for lower electronic states, in x2c-TZVPPall (quadruple zeta from K on) with added diffuse functions, and with no counterpoise correction. Open shells are unrestricted, and so is a singlet where that lowers it. Each species has the spin that is lowest in ωB97M-V, which is the main method. ωB97M(2) is a double hybrid. Its second-order term can fail badly for a partly filled d shell, above all in the first row.", "CCSD(T)": "On restricted Hartree–Fock orbitals, in x2c-TZVPPall, plus MP2's change on going to x2c-QZVPPall with added diffuse functions. Hf to Hg instead have cc-pwCVTZ-PP and cc-pwCVQZ-PP, with core potentials. The valence is correlated, with any shells just under it, and the rest is frozen. It isn't extrapolated to a complete basis.", "thermal_terms": "An ideal gas at 1 bar, of rigid rotors with PBE0-D3(BJ)'s unscaled harmonic vibrations. The entropy of modes under about 100 cm⁻¹ is damped by Grimme's formula. Only one conformer counts, so entropies and free energies of floppy molecules are rough. All the methods share these terms, and the spin–orbit shift.", "charges_and_bond_orders": "Intrinsic charges and spin populations come from the DFT code's own form of intrinsic atomic orbitals, and bond orders are Wiberg–Mayer indices in similar orbitals.", "spin_orbit_coupling": "Its shift is that of self-consistent two-component PBE0, in a triple-zeta basis with spin–orbit core potentials on heavy atoms. A light degenerate radical has its first-order lowering instead, and a free F, Cl or Br atom has its hydride's shift plus that lowering (an atom's from the DFT code's built-in PBE atom)."}, "check_against_measurements": "This reaction counts as unchecked, as the check had too few cases like it. On 30 measured exchange enthalpies (nearly all the mean, per ligand, of replacing all of a centre's halides, methyls or hydrides with HF or water), ωB97M-V is off by a mean of 5 kJ/mol (11%), and passes the marks that were set beforehand.", "check_of_the_search": "Of 139 random reactions that were searched again, with 2.5 times the effort and other random starts, 0 of 263 species and 2 of 32 saddles came out over 4 kJ/mol lower. The largest fall in a barrier was 41 kJ/mol (13%). The reaction enthalpies moved by a mean of 0.1 kJ/mol (0.04%). That leaves out 1 whose repeat hadn't ended.", "products_less_reactants": {"enthalpy_at_298_K_kJ_per_mol": {"ωB97M-V": 212.1, "PBE0-D3(BJ)": 206.1, "r²SCAN-D4": 197.7, "ωB97M(2)": 238.6, "CCSD(T)": 221.1}, "agreement": "The 5 values agree on its sign. They span 41 kJ/mol, or 19% of ωB97M-V's.", "its_parts_kJ_per_mol": {"ωB97M-V electronic energy": 217.3, "spin–orbit shift": -0.2, "PBE0-D3(BJ) zero-point energy": -2.5, "heating to 298 K": -2.5}, "PBE0-D3(BJ)_entropy_at_298_K_J_per_mol_K": 48, "ωB97M-V_Gibbs_energy_at_1_bar_kJ_per_mol": {"298 K": 198, "500 K": 187, "700 K": 175}, "D3(BJ)_dispersion's_part_of_PBE0's_value_kJ_per_mol": 18.1}, "barrier": {"path": "One step, in the reactant's spin, in which one molecule of the co-reactant binds to the centre, and passes a hydrogen to the leaving ligand's donor atom. No other mechanism was searched, and one may be faster. Any complex of the two reactants isn't calculated here. Where a Lewis acid meets a base such as NH3 or H2O, the barrier from their complex can be higher by 100 kJ/mol or more.", "search": "It's the lowest found in 40 tries with the learned potential OrbMol-v2, refined in PBE0-D3(BJ). Only the potential's own saddle, which lies close by, was followed downhill to both sides.", "check_against_measurements": "This kind of step is unchecked, as the check had no such case. A check on 9 measured activation energies (of β-hydride elimination from alkyls of B, Al and Ga, and of the decay of SiH4, Si2H6 and GeH4) missed its marks, as only 5 gave a saddle in PBE0. With ωB97M-V added for such saddles, 9 of the same cases give one, and ωB97M-V is off by a mean of 10 kJ/mol (6.3%), and most on Si2H6, whose saddle lies under its products. Its changes between like molecules are 83% off, and too few are clear for a verdict.", "notes": ["In enthalpy the saddle lies below the separate products, so parting those takes more than this barrier."], "from_the_separate_reactants_to_the_saddle_without_tunnelling": {"enthalpy_at_298_K_kJ_per_mol": {"ωB97M-V": 166.1, "PBE0-D3(BJ)": 156.3, "r²SCAN-D4": 140.4, "ωB97M(2)": 177.9, "CCSD(T)": 168.8}, "agreement": "The 5 values agree on its sign. They span 38 kJ/mol, or 23% of ωB97M-V's.", "its_parts_kJ_per_mol": {"ωB97M-V electronic energy": 172.0, "spin–orbit shift": -0.1, "PBE0-D3(BJ) zero-point energy": -1.6, "heating to 298 K": -4.2}, "PBE0-D3(BJ)_entropy_at_298_K_J_per_mol_K": -155, "ωB97M-V_Gibbs_energy_at_1_bar_kJ_per_mol": {"298 K": 212, "500 K": 244, "700 K": 276}, "D3(BJ)_dispersion's_part_of_PBE0's_value_kJ_per_mol": -15.3}, "saddle_in_PBE0-D3(BJ)": {"imaginary_wavenumber_cm⁻¹": 409, "breaking": [{"bond": "N–H", "length_Å": 1.688, "order": 0.2}, {"bond": "Rh–C", "length_Å": 3.391, "order": 0.0}], "forming": [{"bond": "C–H", "length_Å": 1.182, "order": 0.64}, {"bond": "Rh–N", "length_Å": 2.027, "order": 0.59}], "moving_hydrogen's_intrinsic_charge_e": 0.25, "centre's_intrinsic_charge_e": 0.64, "atoms_Å": "Rh 0.000 0.000 0.000; C 0.967 -3.243 -0.213; C -0.394 -2.736 -0.375; C -1.547 -3.131 0.482; C -1.378 -2.743 1.947; C -0.397 -1.875 -1.457; C 0.910 -1.929 -2.098; C 1.695 -2.788 -1.411; H 1.114 -4.245 0.182; H -1.672 -4.218 0.411; H -2.464 -2.691 0.086; H -1.307 -1.658 2.045; H -0.465 -3.170 2.364; H -2.223 -3.094 2.543; H -1.287 -1.490 -1.932; H 1.192 -1.358 -2.972; H 2.735 -3.004 -1.610; C -2.084 0.380 -0.379; C -1.326 1.068 -1.311; H -2.562 -0.560 -0.626; H -2.534 0.900 0.457; H -1.193 2.139 -1.219; H -1.183 0.680 -2.314; C -0.104 1.409 1.538; C 0.790 1.855 0.560; H 0.261 0.967 2.460; H -1.087 1.858 1.621; H 1.858 1.746 0.711; H 0.507 2.647 -0.123; N 1.610 -0.821 0.917; H 1.381 -2.456 0.565; H 2.439 -0.623 0.362; H 1.810 -0.432 1.834"}}, "rates": {"method": "Transition-state theory for this one path, with no tunnelling or recrossing, for a free precursor molecule in 100 Pa of the co-reactant. It's capped where the step or its reverse would outrun the collisions of hard spheres 5 Å across. Where the two bind by over about 90 kJ/mol, most of the precursor can be held as their complex, and reacts more slowly than this. It's the forward rate alone, in the high-pressure limit, so a small molecule at a reactor's pressure can be far slower, and a surface far faster. The rates aren't checked against measurements, and an error of 10 kJ/mol changes one 8-fold at 300 °C. The methods share their entropies, whose error can be tenfold too, and isn't in the spread.", "200 °C": {"log10_of_the_rate_per_s": {"ωB97M-V": -16.5, "PBE0-D3(BJ)": -15.4, "r²SCAN-D4": -13.7, "ωB97M(2)": -17.8, "CCSD(T)": -16.8}, "spread_across_methods_in_powers_of_ten": 4.1, "in_ωB97M-V": {"set_by": "the saddle", "ΔH_kJ_per_mol": 166, "log10_of_the_prefactor_of_exp(−ΔH/RT)_per_s": 1.9}}, "300 °C": {"log10_of_the_rate_per_s": {"ωB97M-V": -13.2, "PBE0-D3(BJ)": -12.4, "r²SCAN-D4": -10.9, "ωB97M(2)": -14.3, "CCSD(T)": -13.5}, "spread_across_methods_in_powers_of_ten": 3.4, "in_ωB97M-V": {"set_by": "the saddle", "ΔH_kJ_per_mol": 167, "log10_of_the_prefactor_of_exp(−ΔH/RT)_per_s": 2.0}}, "400 °C": {"log10_of_the_rate_per_s": {"ωB97M-V": -10.9, "PBE0-D3(BJ)": -10.2, "r²SCAN-D4": -8.9, "ωB97M(2)": -11.9, "CCSD(T)": -11.1}, "spread_across_methods_in_powers_of_ten": 2.9, "in_ωB97M-V": {"set_by": "the saddle", "ΔH_kJ_per_mol": 168, "log10_of_the_prefactor_of_exp(−ΔH/RT)_per_s": 2.1}}}, "species": [{"species": "Rh(EtCp)(C2H4)2", "name": "(ethylcyclopentadienyl)bis(ethylene)rhodium", "formula": "C11H17Rh", "spin": "singlet", "spins_tried": ["singlet", "triplet"], "starts_relaxed": {"by the learned potential": 50, "by DFT, until clearly higher": 5}, "in_PBE0-D3(BJ)": {"bonds_to_the_centre": [{"ligand": "EtCp", "count": 1, "binds": "by 5 of its 5 possible donor atoms", "distances_Å": {"Rh–C": [2.195, 2.214, 2.236, 2.265, 2.28]}, "sum_of_those_bonds'_orders": 1.1, "ligand's_intrinsic_charge_e": -0.33}, {"ligand": "C2H4", "count": 2, "binds": "by 2 of its 2 possible donor atoms", "distances_Å": {"Rh–C": [2.105, 2.108]}, "sum_of_those_bonds'_orders": 1.06, "ligand's_intrinsic_charge_e": -0.22}], "angles_degrees": {"C2H4–Rh–C2H4": [95], "C2H4–Rh–EtCp": [132, 133]}, "centre's_charge_e": {"intrinsic": 0.76, "Bader": 0.51}, "dipole_moment_D": 1.15, "highest_filled_level_eV": -5.62, "orbital_gap_eV": 5.25, "zero_point_energy_kJ_per_mol": 656.0, "entropy_at_298_K_J_per_mol_K": 474, "strongest_harmonic_infrared_bands_[cm⁻¹,km/mol]": [[797, 28], [1226, 28], [1242, 35], [3130, 99], [3228, 46]], "atoms_Å": "Rh 0.000 0.000 0.000; C 0.975 -2.022 0.300; C -0.386 -2.247 0.017; C -1.385 -2.966 0.862; C -1.115 -2.882 2.354; C -0.641 -1.689 -1.280; C 0.565 -1.175 -1.816; C 1.554 -1.325 -0.806; H 1.491 -2.302 1.204; H -1.410 -4.017 0.551; H -2.381 -2.572 0.641; H -1.083 -1.841 2.680; H -0.159 -3.342 2.612; H -1.891 -3.400 2.920; H -1.598 -1.709 -1.780; H 0.700 -0.728 -2.787; H 2.587 -1.022 -0.882; C -1.769 0.618 0.966; C -1.680 1.233 -0.298; H -2.422 -0.238 1.105; H -1.603 1.198 1.866; H -1.439 2.287 -0.369; H -2.270 0.858 -1.127; C 1.078 1.188 1.368; C 1.176 1.748 0.080; H 1.905 0.615 1.774; H 0.456 1.660 2.118; H 2.079 1.608 -0.504; H 0.629 2.649 -0.163"}}, {"species": "NH3", "name": "ammonia", "formula": "H3N", "smiles": "N", "spin": "singlet"}, {"species": "Rh(NH2)(C2H4)2", "name": "amidobis(ethylene)rhodium", "formula": "C4H10NRh", "spin": "singlet", "spins_tried": ["singlet", "triplet"], "starts_relaxed": {"by the learned potential": 38, "by DFT, until clearly higher": 5}, "in_PBE0-D3(BJ)": {"bonds_to_the_centre": [{"ligand": "NH2", "count": 1, "distances_Å": {"Rh–N": 1.923}, "bond_order": 0.76, "relaxed_force_constant_N_per_m": 293, "ligand's_intrinsic_charge_e": -0.38}, {"ligand": "C2H4", "count": 1, "binds": "by 2 of its 2 possible donor atoms", "distances_Å": {"Rh–C": [2.116, 2.14]}, "sum_of_those_bonds'_orders": 0.97, "ligand's_intrinsic_charge_e": -0.24}, {"ligand": "C2H4", "count": 1, "binds": "by 2 of its 2 possible donor atoms", "distances_Å": {"Rh–C": [2.044, 2.077]}, "sum_of_those_bonds'_orders": 1.29, "ligand's_intrinsic_charge_e": -0.05}], "angles_degrees": {"C2H4–Rh–C2H4": [99], "C2H4–Rh–N": [93, 166]}, "centre's_charge_e": {"intrinsic": 0.68, "Bader": 0.6}, "dipole_moment_D": 0.91, "highest_filled_level_eV": -6.09, "orbital_gap_eV": 4.56, "zero_point_energy_kJ_per_mol": 351.9, "entropy_at_298_K_J_per_mol_K": 375, "strongest_harmonic_infrared_bands_[cm⁻¹,km/mol]": [[328, 23], [460, 19], [610, 88], [634, 72], [1270, 48]], "atoms_Å": "Rh 0.000 0.000 0.000; N 1.455 -0.433 1.181; H 1.352 -1.051 1.979; H 2.345 -0.659 0.747; C -1.355 1.445 -0.744; C -1.373 0.352 -1.604; H -2.162 1.617 -0.040; H -0.769 2.328 -0.991; H -0.813 0.371 -2.535; H -2.211 -0.336 -1.596; C -0.737 -1.942 0.017; C -1.335 -1.158 1.028; H -1.283 -2.200 -0.882; H 0.054 -2.634 0.282; H -1.025 -1.275 2.062; H -2.351 -0.793 0.907"}}, {"species": "EtCpH", "name": "1-ethylcyclopentadiene", "formula": "C7H10", "smiles": "CCC1=CC=CC1", "spin": "singlet"}], "run_times": ["search over shapes, conformers and spins, with the learned potential OrbMol-v2, 4 runs (4 to 29 atoms): 11 to 263 s each on 4 vCPUs (AMD EPYC).", "PBE0-D3(BJ) relaxations and vibrations, in the DFT code (29 atoms): 564 s on 16 vCPUs (AMD EPYC).", "single points in four functionals, with PBE0's charges and bond orders, in the DFT code, 2 runs (29 to 33 atoms): 300 to 428 s each on 16 vCPUs (AMD EPYC).", "PBE0-D3(BJ) relaxations and vibrations, in the DFT code (4 atoms): 7 s on 4 vCPUs (AMD EPYC).", "single points in four functionals, with PBE0's charges and bond orders, in the DFT code (4 atoms): 15 s on 4 vCPUs (AMD EPYC).", "PBE0-D3(BJ) relaxations and vibrations, in the DFT code, 2 runs (16 to 17 atoms): 26 to 394 s each on 8 vCPUs (AMD EPYC).", "single points in four functionals, with PBE0's charges and bond orders, in the DFT code, 2 runs (16 to 17 atoms): 40 to 221 s each on 8 vCPUs (AMD EPYC).", "PBE0 single points without and with spin–orbit coupling, in the DFT code (29 atoms): 27 s on 8 vCPUs (AMD EPYC).", "CCSD(T) in a triple-zeta basis, and MP2 in a quadruple-zeta one, in the DFT code, 2 runs (29 to 33 atoms): 75 to 110 s each on one H200.", "PBE0 single points without and with spin–orbit coupling, in the DFT code, 3 runs (4 to 17 atoms): 3 to 18 s each on 4 vCPUs (AMD EPYC).", "CCSD(T) in a triple-zeta basis, and MP2 in a quadruple-zeta one, in the DFT code (4 atoms): 3 s on 4 vCPUs (AMD EPYC).", "CCSD(T) in a triple-zeta basis, and MP2 in a quadruple-zeta one, in the DFT code, 2 runs (16 to 17 atoms): 94 to 248 s each on 16 vCPUs (AMD EPYC).", "search for the saddle point, with the learned potential OrbMol-v2 (33 atoms): 1,153 s on 4 vCPUs (AMD EPYC).", "PBE0-D3(BJ) saddle search and vibrations, in the DFT code (33 atoms): 261 s on 16 vCPUs (AMD EPYC).", "PBE0 single points without and with spin–orbit coupling, in the DFT code (33 atoms): 27 s on 16 vCPUs (AMD EPYC)."]}